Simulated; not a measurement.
{"subject": "Segregation of Cu in place of Si to the coincidence interface of Si-terminated CoSi2(111) with Ta-terminated WC-type TaN(0001)", "series": ["Guests in place of Si at the coincidence interface of Si-terminated CoSi2(111) with Ta-terminated WC-type TaN(0001), in which the guest changes", "Cu in place of Si at the interfaces of CoSi2 (fluorite), in which the other material or the faces that meet changes"], "method": "Plane-wave PAW r²SCAN, at a cutoff of 510 eV, with no spin–orbit coupling, zero-point energy or entropy. The periodic cell has 189 sites and one guest for every 0.86 nm² of the interface, 9.9 Å from its images. Its size is fixed, and its second interface, whose atoms are held, is 15.5 Å away across the CoSi2. The learned potential PET-MAD proposed forms at the interface from 78 starts. r²SCAN relaxed 9 of those forms, mostly the likeliest to be lowest. The perfect crystal, in a cell of 96 sites, was searched likewise. Throughout, the perfect crystal included, the guest replaces one Si atom. It may prefer another sort of site, which isn't compared here. A guest beside a vacancy wasn't tried, and a large one may lie lower there. Nor was it tried on the sites of the TaN or inside that, where it may lie lower. Relaxations ran to 0.015 eV/Å, looser than the program's default, on 4 k-points with a Gaussian smearing of 0.25 eV. Each energy is a single point on 24 k-points, at a smearing of 0.15 eV, with a search for lower electronic states, extrapolated to no smearing. In those the program solves a few k-points and interpolates to the rest, which isn't its default, and the search's trials take a coarser mesh. The other cells' meshes are about as dense. The other methods are such single points on r²SCAN's lowest structures, scaled to their own volume of CoSi2: PBEsol (480 eV, lengths × 0.9993) and RPBE (480 eV, lengths × 1.0144). Neighbours are an element's atoms up to 1.25 times as far as its nearest. A segregation energy is a form's energy less that of the guest's lowest form in the perfect crystal, so a negative one means that the interface binds it. Whether the guest would dissolve or precipitate isn't tested.", "known_errors": "In our tests on 6 cases at interfaces, twice the area moved the lowest segregation energy by 0.04 eV on average (8% of the mean size, and at most 0.11 eV), and the change in the work of separation by 0.07 eV on average (8% of the mean size, and at most 0.18 eV). Harder searches on other potentials found a form over 0.05 eV lower, in the bulk or at the interface, in none of 20 random cases, and on the faces in 4 of 20. None of those tests had a compound wire or SiO2. ", "lab_check": "Too few measurements could be compared to pass or fail our segregation energies at interfaces. Against the only one, a loosely measured enthalpy at Al's interface with Al₂O₃, r²SCAN bound the guest too weakly, by 57% of the measured size.", "clean_interface": {"method": "r²SCAN", "surface_cells_of_wire_and_partner": [7, 12], "angle_between_their_shortest_lattice_vectors_deg": 10.9, "wire_strain_percent": 0, "partner_principal_strains_percent": [-2.2, -2.2], "wire_thickness_A": 15.5, "partner_thickness_A": 11.0, "wire_atoms_in_a_full_layer": 21, "wire_atoms_added_at_the_interface": 0, "wires_outer_layers": [{"atoms": 21, "spacing_from_the_partners_first_layer_A": 2.78}], "pairs_across_the_interface": {"Co-N": {"shortest_A": 3.96}, "Co-Ta": {"shortest_A": 2.75, "within_3.55_A": {"pairs_per_nm2": 21.0, "mean_A": 3.06}}, "Si-N": {"shortest_A": 3.57}, "Si-Ta": {"shortest_A": 2.42, "within_3.37_A": {"pairs_per_nm2": 25.7, "mean_A": 2.79}}}, "a_layer_of_the_wire": "It has 3 planes, over which its values are means. The outermost plane is 2.15 Å from the partner's first layer.", "work_of_separation_J_m2": 3.88, "work_of_parting_one_layer_within_the_wire_J_m2": 2.96, "found_by": "learned potentials' searches over translations and the number of the wire's formula units, with the lowest forms relaxed in r²SCAN. The orientation and termination were chosen, and the interface was kept sharp."}, "in_the_perfect_crystal": [{"form": "in place of Si", "r²SCAN": {"site_without_the_guest": {"neighbours": "4 Co at a mean 2.30 Å and 6 Si at a mean 2.66 Å", "Voronoi_volume_A3": 13.5}, "guest_to_neighbours_A": {"Co": [2.33, 2.33, 2.33, 2.33], "Si": [2.67, 2.67, 2.67, 2.67, 2.67, 2.67]}, "guest_Voronoi_volume_A3": 13.8, "largest_move_of_the_host_A": 0.03, "guest_Bader_charge_e": 0.09}}], "at_the_interface": [{"form": "in place of Si, 2.5 Å from the plane", "such_places_per_nm2": 1.17, "r²SCAN": {"site_without_the_guest": {"neighbours": "4 Co at a mean 2.36 Å and 6 Si at a mean 2.60 Å", "Voronoi_volume_A3": 13.1}, "guest_to_neighbours_A": {"Si": [2.27, 2.48, 2.48, 2.51, 2.56], "Co": [2.4, 2.4, 2.6, 2.61]}, "guest_Voronoi_volume_A3": 13.1, "largest_move_of_the_host_A": 0.28, "guest_Bader_charge_e": -0.05, "segregation_energy_eV": -0.73}}, {"form": "in place of Si, 1.2 Å from the plane", "such_places_per_nm2": 1.17, "r²SCAN": {"site_without_the_guest": {"neighbours": "3 Co at a mean 2.23 Å, 3 Si at a mean 2.53 Å and 1 Ta at a mean 2.42 Å", "Voronoi_volume_A3": 13.6}, "guest_off_that_site_A": 0.37, "guest_to_neighbours_A": {"Co": [2.28, 2.28, 2.3], "Si": [2.34, 2.38, 2.38], "Ta": [2.49]}, "guest_Voronoi_volume_A3": 13.2, "largest_move_of_the_host_A": 0.38, "guest_Bader_charge_e": -0.33, "segregation_energy_eV": -0.7}}, {"form": "in place of Si, 2.5 Å from the plane", "such_places_per_nm2": 1.17, "r²SCAN": {"site_without_the_guest": {"neighbours": "4 Co at a mean 2.34 Å and 6 Si at a mean 2.61 Å", "Voronoi_volume_A3": 13.1}, "guest_to_neighbours_A": {"Si": [2.27, 2.52, 2.54, 2.56, 2.57, 2.71], "Co": [2.38, 2.42, 2.62, 2.63]}, "guest_Voronoi_volume_A3": 13.1, "largest_move_of_the_host_A": 0.56, "guest_Bader_charge_e": -0.06, "segregation_energy_eV": -0.69}}, {"form": "in place of Si, 2.4 Å from the plane", "such_places_per_nm2": 1.17, "r²SCAN": {"site_without_the_guest": {"neighbours": "4 Co at a mean 2.32 Å and 6 Si at a mean 2.68 Å", "Voronoi_volume_A3": 13.5}, "guest_to_neighbours_A": {"Si": [2.28, 2.49, 2.56, 2.57, 2.59, 2.71], "Co": [2.39, 2.44, 2.59, 2.61]}, "guest_Voronoi_volume_A3": 13.2, "largest_move_of_the_host_A": 0.56, "guest_Bader_charge_e": -0.05, "segregation_energy_eV": -0.65}}, {"form": "in place of Si, 2.5 Å from the plane", "such_places_per_nm2": 1.17, "r²SCAN": {"site_without_the_guest": {"neighbours": "4 Co at a mean 2.32 Å and 6 Si at a mean 2.62 Å", "Voronoi_volume_A3": 13.1}, "guest_to_neighbours_A": {"Si": [2.28, 2.52, 2.53, 2.55, 2.56, 2.71], "Co": [2.38, 2.43, 2.59, 2.62]}, "guest_Voronoi_volume_A3": 13.1, "largest_move_of_the_host_A": 0.58, "guest_Bader_charge_e": -0.06, "segregation_energy_eV": -0.65}}, {"form": "in place of Si, 2.4 Å from the plane", "such_places_per_nm2": 1.17, "r²SCAN": {"site_without_the_guest": {"neighbours": "4 Co at a mean 2.33 Å and 6 Si at a mean 2.60 Å", "Voronoi_volume_A3": 12.9}, "guest_to_neighbours_A": {"Si": [2.41, 2.5, 2.51, 2.53, 2.56, 2.57], "Co": [2.42, 2.5, 2.52, 2.55], "Ta": [3.28]}, "guest_Voronoi_volume_A3": 12.9, "largest_move_of_the_host_A": 0.29, "guest_Bader_charge_e": -0.04, "segregation_energy_eV": -0.63}}, {"form": "in place of Si, 1.1 Å from the plane (the tightest site)", "such_places_per_nm2": 1.17, "r²SCAN": {"site_without_the_guest": {"neighbours": "3 Co at a mean 2.20 Å, 3 Si at a mean 2.57 Å and 3 Ta at a mean 2.72 Å", "Voronoi_volume_A3": 12.6}, "guest_to_neighbours_A": {"Co": [2.29, 2.32, 2.36], "Si": [2.38, 2.47, 2.5], "Ta": [2.52, 2.83, 2.9]}, "guest_Voronoi_volume_A3": 12.9, "largest_move_of_the_host_A": 0.21, "guest_Bader_charge_e": -0.43, "segregation_energy_eV": -0.33}}, {"form": "in place of Si, 1.0 Å from the plane (the roomiest site)", "such_places_per_nm2": 1.17, "r²SCAN": {"site_without_the_guest": {"neighbours": "3 Co at a mean 2.28 Å, 3 Si at a mean 2.64 Å and 3 Ta at a mean 2.70 Å", "Voronoi_volume_A3": 14.0}, "guest_to_neighbours_A": {"Co": [2.3, 2.34, 2.43], "Ta": [2.49, 2.73, 2.75], "Si": [2.53, 2.69, 2.72]}, "guest_Voronoi_volume_A3": 14.2, "largest_move_of_the_host_A": 0.12, "guest_Bader_charge_e": -0.37, "segregation_energy_eV": 0.33}}], "lowest_form": {"segregation_energy_eV": {"r²SCAN": -0.73, "PBEsol": -0.77, "RPBE": -0.69}, "agreement": "The methods agree on the sign. In r²SCAN, PBEsol and RPBE the interface binds the guest. They span 0.08 eV, or 10% of the largest."}, "cohesion": {"method": "The cell is parted between its two materials by 13 Å of vacuum, with a dipole correction, and relaxed. The change in the work of separation is the guest's energy on the faces less that in its lowest form at the interface (Rice and Wang's measure), so a positive one strengthens it and a negative one embrittles it. This is ideal brittle parting, with no plasticity, and it matters only as far as the guest gathers there. r²SCAN relaxed 5 of the potential's forms on the faces. The two materials stay joined at the cell's second interface.", "lab_check": "This sort missed its lab check, of the sign of a guest's effect on adhesion. With the guest in the lowest form that counted on either face, r²SCAN (in some cases r²SCAN+rVV10) had the right sign in 12 of 13 cases where it lowers a measured adhesion, and in 6 of 11 where it raises one (3 of 11 before we found values on oxides' faces unsound, and stopped counting them). With the guest kept on the wire's face those were 9 of 13 and 9 of 11. Most of the measurements are loose, and a bare face can be far more reactive than a real one.", "with_the_guest_on_the_face_of_the_wire": {"form": "0.5 Å beyond the outermost plane of the face of CoSi2, with one Si site left empty 1.9 Å away", "r²SCAN": {"site_without_the_guest": {"neighbours": "4 Co at a mean 2.30 Å and 6 Si at a mean 2.62 Å", "Voronoi_volume_A3": 13.2}, "guest_off_that_site_A": 1.93, "guest_to_neighbours_A": {"Si": [2.33, 2.33, 2.33], "Co": [2.43, 2.43, 2.43]}, "largest_move_of_the_host_A": 0.19, "guest_Bader_charge_e": -0.01, "change_in_work_function_eV": -0.21, "segregation_energy_eV": -0.63}, "change_in_work_of_separation_eV_per_guest": {"r²SCAN": 0.1, "PBEsol": 0.41, "RPBE": 0.17}, "at_this_coverage": {"r²SCAN": {"J_m2": 0.02, "percent_of_the_clean_work": 0.5}}, "agreement": "The methods agree on the sign. In r²SCAN, PBEsol and RPBE it raises the work of this parting, which may not be the easiest. They span 0.31 eV, or 76% of the largest."}, "with_the_guest_on_the_face_of_the_other_material": "No form there counted, so there's no value, though that parting may be the easier one.", "notes_on_the_results": {"doubts": ["The clean CoSi2 parts more easily within itself, so this isn't where the joint would break, and its own atoms may also gain by staying on the other face."]}}, "structure": {"about": "The lowest form at the interface, relaxed in r²SCAN, in Å, from the guest outwards. The interface is normal to z.", "cell": [[9.396, 3.255, 0.0], [-7.517, 6.51, 0.0], [-0.164, 0.915, 26.537]], "atoms": "Cu 0.00 0.00 0.00; Si -1.64 0.83 1.33; Co 0.12 -0.09 -2.39; Co 2.03 -1.21 0.40; Si 0.20 -2.08 1.32; Si 1.93 0.83 1.32; Si 0.11 2.05 -1.45; Si -1.73 -1.15 -1.50; Co -1.97 -1.33 1.04; Co 0.14 2.35 1.13; Si 2.02 -1.19 -1.79; Si -1.74 3.18 0.01; Si -3.66 -0.13 -0.03; Ta -1.04 -0.81 3.45; Si -1.77 1.00 -3.12; Si -1.79 -3.30 -0.09; Si 1.96 3.21 -0.07; Ta 0.76 1.38 3.53; Si 2.01 1.00 -3.14; Si 3.87 -0.09 -0.11; Si 0.12 -2.27 -3.16; Si 2.11 -3.38 -0.19; Ta 1.80 -1.31 3.38; Co -3.52 1.98 0.95; Co -1.75 3.16 -2.27; Co -3.64 -0.10 -2.29; Co 0.24 -4.29 0.61; Co 1.98 3.14 -2.32; Co 3.74 2.15 0.92; Co -1.76 -3.32 -2.32; Si -3.60 2.06 -1.54; Ta -2.00 1.99 3.52; Si 3.66 -2.30 1.36; Co 3.94 -0.06 -2.35; Si 3.86 2.09 -1.53; Co 2.06 -3.39 -2.43; Si 0.10 -0.08 -4.66; Si 0.15 -4.42 -1.66; Si 0.31 4.56 1.28; Ta -0.12 -3.55 3.44; Ta -3.86 -0.22 3.25; Ta 3.65 0.88 3.42; N -0.77 0.84 4.96; N 0.21 -1.89 4.90; Si 0.11 4.25 -3.10; Si -3.61 -2.23 -3.14; N 2.09 0.30 4.91; Ta -0.19 4.07 3.58; Ta -2.87 -3.00 3.50; Si 3.93 -2.24 -3.14; N -2.61 -1.32 4.88; Si -5.49 1.07 1.25; Si 5.50 0.97 1.33; Co -1.78 1.02 -5.42; Co 1.98 1.00 -5.43; Si -1.77 3.17 -4.62; Co 0.09 -2.25 -5.44; Si -3.65 -0.08 -4.63; N 1.13 3.00 4.97; Co 5.70 -1.23 1.02; Si 1.98 3.16 -4.64; Si -1.78 -3.33 -4.64; Si 3.87 -0.08 -4.66; Si 5.77 -1.18 -1.51; Si 1.98 -3.34 -4.71; Ta 4.63 -1.83 3.58; N -3.58 1.39 4.89; N 3.02 -2.40 4.93; N -1.70 3.56 5.03; Ta -4.79 2.49 3.43; Si -5.53 0.95 -3.13; Ta -1.05 -0.79 6.37; Si 0.10 2.09 -6.20; Si -1.78 -1.15 -6.21; Ta 0.83 1.38 6.39; Si 1.98 -1.17 -6.20; N -1.67 -4.05 4.98; Ta 1.77 -1.33 6.36; Co 0.10 4.26 -5.40; Co -3.65 -2.24 -5.43; Ta -2.00 1.92 6.39; N 4.92 -0.21 4.96; Co 3.88 -2.25 -5.43; Ta -0.11 -3.50 6.38; N -5.44 -0.78 4.84; Ta 3.65 0.85 6.36; Ta -3.88 -0.24 6.32; Si -3.66 2.09 -6.21; Ta -6.75 0.29 3.38; Si 3.86 2.09 -6.19; Ta -0.11 4.10 6.42; Ta -2.93 -2.95 6.39; Si 0.09 -4.43 -6.20; Co -5.54 1.00 -5.42; N -0.74 0.83 7.83; Si -1.80 1.01 -7.72; Si 1.95 1.01 -7.72; Si 0.05 -2.25 -7.73; N 0.20 -1.88 7.84; Ta 4.58 -1.86 6.41; N 2.09 0.29 7.83; N -6.38 1.91 4.90; N -2.62 -1.33 7.82; Ta -4.82 2.47 6.36; N 1.15 3.01 7.84; Si 5.75 -1.16 -6.18; N -3.57 1.38 7.81; N 3.01 -2.41 7.83; N -1.67 3.55 7.85; Co 0.07 2.09 -8.53; Si 0.10 4.24 -7.70; Co 1.92 -1.18 -8.50; Co -1.81 -1.15 -8.54; Si -3.67 -2.23 -7.72; Si 3.84 -2.25 -7.72; N 3.96 2.47 7.81; Ta -6.69 0.30 6.36; N 4.90 -0.23 7.84; Si 0.07 -0.08 -9.31; Ta -1.05 -0.80 9.28; Ta 0.84 1.38 9.28; Co -3.68 2.10 -8.53; Ta 1.77 -1.33 9.30; Si -5.55 1.04 -7.72; Co 0.08 -4.42 -8.53; Ta -1.99 1.92 9.27; Si 3.84 -0.07 -9.09; Ta -0.11 -3.50 9.34; Si -1.80 3.18 -9.30; Si -3.69 -0.06 -9.31; Si 1.94 3.19 -9.29; Ta 3.65 0.84 9.30; Si -1.80 -3.32 -9.29; Ta -3.87 -0.25 9.26; Si 1.95 -3.33 -9.30; Ta -0.10 4.09 9.30; Co -5.56 -1.12 -8.50; N -6.38 1.93 7.84; Ta 2.72 3.55 9.29; Co 5.76 -1.18 -8.49; Ta 4.59 -1.87 9.29; Ta -4.81 2.47 9.28; N -0.74 0.82 10.69; N 2.10 0.28 10.74; N 0.20 -1.88 10.78; Si 0.10 2.09 -10.78; Si 1.92 -1.17 -10.76; Si -1.85 -1.18 -10.79; N 7.73 -0.78 7.86; N -2.64 -1.33 10.71; N 1.17 2.99 10.72; Ta 6.47 0.30 9.30; N -3.56 1.40 10.69; N -1.65 3.55 10.70; N 3.04 -2.39 10.72; Si -3.72 2.14 -10.78; Si 0.06 -4.41 -10.79; N 3.96 2.47 10.73; Co 0.04 -0.07 -11.80; N 4.91 -0.23 10.74; Co 3.81 -0.07 -11.29; Si -1.83 1.02 -11.88; Si -5.59 -1.13 -10.76; Si 5.72 -1.15 -10.75; Ta 0.80 1.30 12.14; Ta -1.08 -0.78 12.19; Co 1.85 3.20 -11.72; Co -1.77 -3.25 -11.72; Co -1.81 3.18 -11.78; Co -3.70 -0.06 -11.79; Co 1.97 -3.40 -11.73; Si 0.18 -2.27 -12.19; Si 2.09 0.98 -12.22; Ta 1.81 -1.37 12.23; Ta -1.98 1.92 12.20; N -6.37 1.93 10.79; Ta -3.91 -0.18 12.13; Ta 3.65 0.84 12.28; Ta -0.10 4.05 12.20; Ta -0.10 -3.50 12.44; Si 3.77 -2.08 -12.21; Ta 2.67 3.54 12.23; Si -3.82 -2.36 -12.22; Ta 4.67 -1.87 12.15; N 7.73 -0.79 10.79; Ta -4.77 2.49 12.19; Si -5.68 0.93 -12.19; Ta 6.49 0.34 12.23; Si 7.54 -2.11 -12.18"}, "run_times": ["relaxations with the learned potential PET-MAD, which propose the guest's sites, 3 runs (96 to 189 atoms): 56 to 934 s each on 16 vCPUs (AMD EPYC, Intel Xeon).", "r²SCAN relaxation, 17 runs (96 to 189 atoms): 70 to 3,241 s each on 8 vCPUs (AMD EPYC, Intel Xeon).", "r²SCAN single point, with a search for lower electronic states, in the DFT code, 2 runs (96 atoms): 477 to 558 s each on 8 vCPUs (AMD EPYC).", "PBEsol stresses of the perfect crystal, for its lattice, in the DFT code (3 atoms): 6 s on 16 vCPUs (AMD EPYC).", "PBEsol single point, with a search for lower electronic states, in the DFT code, 2 runs (96 atoms): 275 to 290 s each on 8 vCPUs (AMD EPYC).", "RPBE stresses of the perfect crystal, for its lattice, in the DFT code (3 atoms): 6 s on 16 vCPUs (AMD EPYC).", "RPBE single point, with a search for lower electronic states, in the DFT code, 2 runs (96 atoms): 225 to 314 s each on 8 vCPUs (AMD EPYC, Intel Xeon).", "r²SCAN single point, with a search for lower electronic states, in the DFT code, 2 runs (189 atoms): 69 to 684 s each on one H200.", "r²SCAN single point, with a search for lower electronic states, in the DFT code, 10 runs (189 atoms): 71 to 597 s each on one H100.", "PBEsol single point, with a search for lower electronic states, in the DFT code, 3 runs (189 atoms): 46 to 52 s each on one H100.", "PBEsol single point, with a search for lower electronic states, in the DFT code, 2 runs (189 atoms): 41 to 43 s each on one H200.", "RPBE single point, with a search for lower electronic states, in the DFT code, 3 runs (189 atoms): 33 to 48 s each on one H100.", "RPBE single point, with a search for lower electronic states, in the DFT code, 2 runs (189 atoms): 30 to 46 s each on one H200.", "r²SCAN relaxation (189 atoms): 21 s on one H200.", "r²SCAN relaxation, 6 runs (189 atoms): 18 to 37 s each on one H100."]}